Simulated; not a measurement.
{"formula": "RbAgThSe3", "space_group": "Cmcm", "property": "relaxed structure and formation energy", "method": {"name": "r²SCAN+rVV10", "program": "our DFT code"}, "notes": ["A learned potential took the relaxation's first steps, and DFT finished it. No distortion of lower symmetry was looked for, except any that an order of spins or orbitals brings, so the crystal may be unstable against one.", "The values with spin–orbit coupling rest on a further run, with no atom moved. All the others leave it out. In our tests on ThN and ThTe, the coupling raised the formation energy by 0.01 eV per atom in our DFT code, but by 0.06 and 0.03 in VASP.", "The hull is built from a list of measured and predicted phases of these elements, in the same method. Most of those were relaxed by a learned potential and then loosely by DFT, which in a few left the potential's cell as it was.", "In our tests the cohesive energies of 22 transition metals missed by 0.4 eV per atom on average, and a compound carries its elements' errors in proportion.", "In our tests the cohesive energies of Th to Cm missed by up to 1 eV per atom.", "A label such as Se1 counts that element's sites, in the structure's order.", "The formation energy is relative to bcc Rb, fcc Ag, fcc Th and trigonal Se.", "Our list of phases has no other structure of this formula, so none was compared.", "Thorium has no stable isotope, so this crystal is radioactive.", "r²SCAN+rVV10 puts Cu's and Ag's filled d levels too high, so such a compound's gap is typically 0.6 to 1.1 eV too narrow, and can close."], "values": {"formation_energy_eV_per_atom": -1.519, "energy_above_hull_meV_per_atom": 0, "cohesive_energy_eV_per_atom": 4.6, "band_gap_eV": 2.37, "gap_is_direct": false, "least_direct_gap_eV": 2.43, "density_g_per_cm3": 6.23, "volume_Å3_per_atom": 29.44, "magnetic_order": "none", "formation_energy_with_spin_orbit_eV_per_atom": -1.518, "band_gap_with_spin_orbit_eV": 2.32, "least_direct_gap_with_spin_orbit_eV": 2.4, "dimensions_of_bonding": 3, "is_polar": false, "nearest_neighbours_Å": {"Ag–Se": 2.62, "Th–Se": 2.93, "Rb–Se": 3.42}, "neighbours": {"Rb": "8 Se (2 at 3.42, 4 at 3.62 and 2 at 3.70 Å)", "Ag": "4 Se (2 at 2.62 and 2 at 2.67 Å) and 4 Th at 3.55 Å [AgSe₄ tetrahedron, angles 108 to 118°]", "Th": "6 Se (4 at 2.93 and 2 at 2.94 Å) and 4 Ag at 3.55 Å [ThSe₆ octahedron, angles 85 to 95°]", "Se1": "2 Ag at 2.67 Å, 2 Th at 2.94 Å and 2 Rb at 3.42 Å", "Se2": "1 Ag at 2.62 Å, 2 Th at 2.93 Å and 3 Rb (2 at 3.62 and 1 at 3.70 Å)"}, "shortest_distances_of_other_pairs_Å": {"Rb–Ag": 3.85}, "lowest_mixture_of_other_formulas": [{"formula": "Rb2Ag2ThSe4", "space_group": "C2/m", "share_of_atoms": 0.75, "formation_energy_eV_per_atom": -1.307, "structure_is_from": "Alexandria"}, {"formula": "ThSe2", "space_group": "Pnma", "share_of_atoms": 0.25, "formation_energy_eV_per_atom": -2.036, "structure_is_from": "the Materials Project"}], "energy_above_that_mixture_meV_per_atom": -29}, "structure": {"cell": {"a": 4.315, "b": 14.827, "c": 11.043}, "sites": [["Rb", "4c", 0, 0.2537, 0.25], ["Ag", "4c", 0, 0.5389, 0.25], ["Th", "4a", 0, 0, 0], ["Se", "4c", 0, 0.9324, 0.25], ["Se", "8f", 0, 0.3704, 0.5467]], "relaxed_in": "r²SCAN+rVV10", "before_relaxation": {"source": "a calculated one from the Open Quantum Materials Database", "space_group": "Cmcm", "cell": {"a": 4.337, "b": 15.219, "c": 11.083}, "sites": [["Rb", "4c", 0, 0.2528, 0.25], ["Ag", "4c", 0, 0.5352, 0.25], ["Th", "4a", 0, 0, 0], ["Se", "4c", 0, 0.9308, 0.25], ["Se", "8f", 0, 0.3736, 0.5474]]}}, "notes_on_the_results": {"notes": ["Through its 4 Se, Ag shares edges with 4 Th, and corners with 2 Ag (Ag–Se–Ag 108°). Through its 6 Se, Th shares edges with 4 Ag and 2 Th, and corners with 2 Th (Th–Se–Th 140°). That count leaves out Rb.", "The relaxed crystal is itself among the listed phases, one built by analogy with a form of RbAgUSe₃.", "No moments survive from a start with parallel spins.", "The band gap is indirect, from Γ to the zone-boundary point k = (0, 1, 0). The least direct gap lies at the zone-boundary point k = (0, 1, 0). Here k is in the reciprocal axes of the conventional cell."], "on_the_method": {"known_error": "On compounds with a large volume per atom in our tests, it missed measured formation enthalpies by 0.06 eV per atom and volumes by 1.7% on average. Its competing phases and elements may have used any of our builds. Put on one zero, their energies agreed within 0.13 meV per atom in nine of ten, but about one magnetic run in fifty ended in another state."}}, "run_times": {"relaxation_and_ground_state": ["The learned potential PET-MAD, first guess at the structure, which DFT may not use (12 atoms): 13 s on 4 vCPUs (AMD EPYC).", "Our DFT code, r²SCAN+rVV10 single point, 3 runs (12 atoms): from 11 s (24 k-points) to 20 s (120 k-points) on 4 vCPUs (AMD EPYC), summing to 47 s.", "Our DFT code, r²SCAN+rVV10 relaxation (12 atoms, 24 k-points, 6 steps): 21 s on 4 vCPUs (AMD EPYC).", "Our DFT code, r²SCAN+rVV10 single point with band energies (12 atoms, 24 k-points, bands at 52 k-points): 9 s on 16 vCPUs (AMD EPYC).", "Our DFT code, r²SCAN+rVV10 single point with band energies (12 atoms, 24 k-points, bands at 8 k-points): 12 s on 4 vCPUs (AMD EPYC).", "Our DFT code, r²SCAN+rVV10+SOC single point with band energies (12 atoms, 24 k-points, bands at 9 k-points): 9 s on 16 vCPUs (AMD EPYC).", "Together these used 11 vCPU-minutes."]}}